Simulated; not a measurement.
{"formula": "Sc2ZrGaO", "space_group": "P4/mmm", "property": "orbital make-up of the electronic states", "method": {"name": "r²SCAN, with Löwdin's projections of the states", "program": "our DFT code", "known_error": "In our tests on 61 crystals, our DFT code and VASP agreed within 0.05 eV on a centre and 1 point on a share nine times in ten, but another choice of orbitals often changes a share by 10 to 60% of itself, and typically moves a centre by 0.1 eV, or by 0.3 for an early metal's d and 0.7 for a metal's p."}, "notes": ["Our DFT code projects the states on free atoms' orbitals, made orthogonal by Löwdin's method, and our own script averages over energy, so counts and shares are approximate.", "A shell's centre is the mean energy of the middle 80% of its filled states, over all its element's atoms, and its marks are the means around their 10% and 90% points. Its count includes its share of the bonds, so a formally empty shell has one too.", "What a shell has below the lowest energy that is counted, as in the 2s bands of N, O and F, is left out, so its count can be short.", "Energies are from the Fermi level, and states are counted down to −12 eV, or −17 for Ga 4s. A shell may have gaps between its marks, so its centre is a mean and needn't be a level. Weight in a distant band can pull a mark far out, and the centre too.", "Densities of states are of both spins, and are converged to about 5%, except beside narrow peaks and in dips. Those at the Fermi level are averaged over about 0.1 eV, so beside a steep edge they take in its tail.", "The rest of the states lies in shells that aren't named, such as most elements' outer s, or in no orbital, as between the atoms. Most metals' empty p shells aren't projected on, so their neighbours' counts and shares take in part of that weight.", "The d shell of Sc is wide enough to take in part of the neighbours' states, so its weight in the filled states and at the Fermi level can be too high."], "values": {"filled_shells": {"Sc 3d": {"electrons_per_atom": 1.8, "centre_eV": -2.28, "lower_mark_eV": -7.3, "upper_mark_eV": -0.2}, "Zr 4d": {"electrons_per_atom": 3.1, "centre_eV": -2.03, "lower_mark_eV": -6.9, "upper_mark_eV": -0.2}, "Ga 4s": {"electrons_per_atom": 1.2, "centre_eV": -6.95, "lower_mark_eV": -8.0, "upper_mark_eV": -5.8}, "Ga 4p": {"electrons_per_atom": 2.6, "centre_eV": -2.5, "lower_mark_eV": -3.8, "upper_mark_eV": -1.8}, "O 2p": {"electrons_per_atom": 4.9, "centre_eV": -7.35, "lower_mark_eV": -8.2, "upper_mark_eV": -6.6}}, "states_at_the_fermi_level_per_eV_per_atom": 0.67, "mean_states_per_eV_per_atom_in_ranges_from_the_fermi_level": {"−1.5 to 0 eV": 0.42, "−0.3 to 0 eV": 0.64, "0 to 0.3 eV": 0.65, "0 to 1.5 eV": 0.89}, "shares_at_the_fermi_level_percent": {"Sc 3d": 53, "Zr 4d": 36, "Ga 4p": 3, "O 2p": 2, "the rest": 6}, "states_at_the_fermi_level_per_eV_per_atom_of_its_element": {"Sc 3d": 0.88, "Zr 4d": 1.21, "Ga 4s": 0.006, "Ga 4p": 0.095, "O 2p": 0.066}}, "structure": {"cell": {"a": 4.271, "c": 4.551}, "sites": [["Sc", "2e", 0, 0.5, 0.5], ["Zr", "1a", 0, 0, 0], ["Ga", "1c", 0.5, 0.5, 0], ["O", "1b", 0, 0, 0.5]], "relaxed_in": "r²SCAN", "starting_structure": "a calculated one from the Alexandria database"}, "ground_state": {"method": "r²SCAN", "program": "our DFT code", "energy_above_hull_meV_per_atom": 106, "magnetic_order": "none"}, "notes_on_the_results": {"notes": ["Within 1.5 eV of the Fermi level the density of states, per eV and atom and averaged over about 0.1 eV, is highest (1.50) at +1.00 eV. It stays above half of that from +0.38 to +1.23 eV. Within 1.5 eV of the Fermi level it is lowest (0.18) at −1.30 eV."]}, "run_times": {"this_property": ["Our DFT code, r²SCAN single point with density of states (5 atoms, 8×8×8 k-mesh, 15×15×15 k-mesh for the density of states): 18 s on 4 vCPUs (AMD EPYC)."]}}